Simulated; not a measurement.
{"material": "Au₂Pb on β-Ga₂O₃(100)", "family": "contacts to zinc oxide and gallium oxide", "design": {"semiconductor": "beta-Ga2O3", "face": "(100)", "contact": "Au2Pb"}, "name": "Au₂Pb on β-Ga₂O₃(100)", "semiconductor": "beta-Ga2O3", "semiconductor_face": "(100)", "contact": "Au2Pb", "contact_structure": "relaxed from COD 1510457", "contact_space_group": "Fd-3m", "spin": "none, so any magnetic order is left out", "terminating_element": null, "segregated_element": null, "method": "Periodic cells of alternating semiconductor and contact, each with two interfaces and its own orientation of the contact, which takes the strain. The learned potential PET-MAD chose each cell's endings and arrangement. The DFT code then relaxed all but the semiconductor's middle in r²SCAN (PAW, 480 eV). A barrier joins r²SCAN's Fermi level to the bulk's HSE06 band edges through the electrostatic potential in that middle. It and the interface energy are means of the cell's two interfaces. The interface energy is against the bulk semiconductor and the strained contact, whose strain energy is the learned potential's, at the chemical potentials given, which are in the middle of any range that is left free, and against the pure element for any added atoms. That with no reservoir has each cell at the potentials that favour it least, of those that the two crystals allow. A relaxation has settled once its forces are under 0.12 eV/Å and the next step promises under 0.03 eV, or once they are under 0.35 eV/Å and two steps have gained under 0.03 eV.", "check_against_measurements": {"summary": "This method failed its comparison with measurements on such contacts. Against published electron barriers of 28 contacts on ZnO and β-Ga₂O₃, it was 0.57 eV off (root mean square), and 0.28 eV too low on average. The difference between two contacts was 0.75 eV off, which is worse than the 0.25 eV of predicting none, as it makes barriers vary with the metal far more than measured ones do. Compounds and interface energies are unchecked. That comparison came before the search was made to favour stoichiometric faces, and a rerun of most of its cases was still worse than predicting none. The calculated gaps of ZnO and β-Ga₂O₃ are only 2.50 and 4.19 eV, against a measured 3.35 (as quoted in Allen's thesis, University of Canterbury, 2008) and 4.88 (as quoted by Mock et al., Physical Review B 96, 245205, 2017), so hole barriers are probably too low. So these values are this method's, and aren't known to be a real contact's.", "properties": {}}, "notes": ["with one cell, the barrier is that of the arrangement found, and another search could give a different one", "every interface is clean and at 0 K; the search lets the outer 3 to 4 Å of each crystal mix, which for a reactive metal can take up most or all of the contact, as that may be only 11 Å thick", "the search is short and can miss the lowest arrangement, and the barriers have no image lowering or band bending", "the k-mesh is shifted to leave out the zone's centre, so states at a band's very edge aren't sampled; a negative barrier means that the Fermi level lies in the band, and its size is rough", "in choosing the cells, any more or less O than a stoichiometric face has was priced at whichever end of the semiconductor's range of chemical potentials favours it least"], "caution": "Some of these results are doubtful; see the notes after them.", "electron_barrier_eV": 0.7, "hole_barrier_eV": 3.48, "hse06_band_gap_eV": 4.19, "interface_energy_J_per_m2": 0.92, "interface_energy_with_no_reservoir_J_per_m2": 0.99, "values_are": "means over the cells", "cells_without_a_result": 0, "barrier_standard_error_eV": 0.38, "barrier_standard_error_is": "from the difference between a cell's two interfaces", "chemical_potentials_against_the_elements_eV": {"Ga": -2.61, "O": -1.74, "Au": -0.04, "Pb": -0.09}, "cells": [{"contact_face": "(100)", "contact_strains_percent": [6.9, 2.1], "area_angstrom2": 35.3, "formula": "Au15Ga32O48Pb11", "electron_barrier_eV": 0.7, "hole_barrier_eV": 3.48, "interface_energy_J_per_m2": 0.92, "rough_electron_barriers_at_the_semiconductors_upper_and_lower_faces_from_the_field_in_its_middle_eV": [0.33, 1.08], "k_mesh": [6, 4, 1], "largest_force_eV_per_angstrom": 0.128, "relaxation_settled": true, "thickest_mixed_layer_angstrom": 0.0, "contact_atoms": 26, "contact_atoms_over_3.6_angstrom_from_the_semiconductors": 22, "structure_from_the_learned_potential": {"lattice_angstrom": [[0.0, 5.808, 0.0], [-6.077, 0.0, 0.0], [-0.516, 2.639, 42.8]], "species": ["Au", "Pb", "Au", "Au", "Pb", "Pb", "Au", "O", "O", "O", "O", "Ga", "Ga", "Ga", "Ga", "O", "O", "O", "O", "Ga", "Ga", "Ga", "Ga", "O", "O", "O", "O", "O", "O", "O", "O", "Ga", "Ga", "Ga", "Ga", "O", "O", "O", "O", "Ga", "Ga", "Ga", "Ga", "O", "O", "O", "O", "O", "O", "O", "O", "Ga", "Ga", "Ga", "Ga", "O", "O", "O", "O", "Ga", "Ga", "Ga", "Ga", "O", "O", "O", "O", "O", "O", "O", "O", "Ga", "Ga", "Ga", "Ga", "O", "O", "O", "O", "Ga", "Ga", "Ga", "Ga", "O", "O", "O", "O", "Pb", "Pb", "Au", "Pb", "Au", "Au", "Pb", "Au", "Au", "Pb", "Au", "Au", "Pb", "Au", "Au", "Pb", "Au", "Au", "Pb"], "cartesian_positions_angstrom": [[0.049, 2.597, -17.015], [-3.053, 2.466, -16.525], [-2.268, 5.399, -16.278], [-6.067, 0.608, -14.995], [-0.082, 3.617, -14.234], [-3.55, 0.548, -13.629], [-3.025, 3.467, -13.795], [-4.56, 1.649, -11.046], [-1.513, 1.675, -11.023], [-4.578, 4.209, -10.981], [-1.503, 4.218, -10.984], [-3.034, 2.955, -10.79], [-0.005, 2.934, -10.708], [-1.516, 0.052, -10.073], [-4.561, 0.04, -10.055], [-3.035, 0.061, -9.036], [-0.003, 0.065, -9.027], [-3.04, 2.907, -8.878], [-6.074, 2.899, -8.836], [-1.532, 2.94, -7.816], [-4.544, 2.94, -7.81], [-3.037, 5.764, -7.052], [-0.002, 5.76, -7.051], [-1.522, 4.559, -6.988], [-4.553, 4.563, -6.99], [-4.553, 1.343, -6.885], [-1.523, 1.343, -6.886], [-3.038, 0.156, -5.059], [0.001, 0.156, -5.063], [-3.038, 2.77, -4.931], [0.0, 2.77, -4.931], [-1.519, 1.561, -4.864], [-4.557, 1.561, -4.864], [-3.038, 4.38, -4.054], [0.0, 4.38, -4.054], [-1.519, 4.423, -3.02], [-4.557, 4.423, -3.02], [-1.519, 1.426, -2.931], [-4.557, 1.426, -2.931], [0.0, 1.469, -1.897], [-3.038, 1.469, -1.897], [-1.519, 4.288, -1.087], [-4.557, 4.288, -1.087], [0.0, 3.079, -1.02], [-3.038, 3.079, -1.02], [0.0, 5.69, -0.913], [-3.038, 5.69, -0.913], [-1.519, 4.504, 0.913], [-4.557, 4.504, 0.913], [-1.519, 1.308, 1.02], [-4.557, 1.308, 1.02], [0.0, 0.099, 1.087], [-3.038, 0.099, 1.087], [-1.519, 2.918, 1.897], [-4.557, 2.918, 1.897], [0.0, 2.961, 2.931], [-3.038, 2.961, 2.931], [0.0, 5.772, 3.02], [-3.038, 5.772, 3.02], [-4.557, 0.006, 4.054], [-1.519, 0.006, 4.054], [0.0, 2.826, 4.864], [-3.038, 2.826, 4.864], [-4.557, 1.616, 4.931], [-1.519, 1.616, 4.931], [-4.557, 4.23, 5.064], [-1.519, 4.23, 5.064], [-3.038, 3.04, 6.892], [0.001, 3.039, 6.89], [-3.038, 5.62, 6.993], [-0.001, 5.623, 6.992], [-4.559, 4.424, 7.055], [-1.519, 4.424, 7.056], [-3.038, 1.437, 7.8], [-6.072, 1.439, 7.802], [-1.518, 1.467, 8.841], [-4.554, 1.468, 8.847], [-4.562, 4.324, 9.047], [-1.516, 4.324, 9.049], [-3.04, 4.327, 10.076], [0.002, 4.354, 10.095], [-1.514, 1.45, 10.715], [-4.561, 1.452, 10.728], [-6.073, 0.188, 11.011], [-3.038, 0.162, 11.011], [-3.038, 2.695, 11.019], [-0.0, 2.716, 11.031], [-2.544, 5.336, 13.793], [-0.8, 2.314, 14.041], [-4.113, 2.009, 14.952], [-5.39, 5.081, 15.538], [-2.237, 3.691, 16.338], [-2.026, 0.828, 16.507], [-5.516, 2.213, 17.572], [-3.765, 5.131, 18.233], [-0.707, 5.033, 18.416], [-2.474, 2.256, 19.253], [-5.14, 6.557, 20.267], [-5.168, 3.682, 20.305], [-2.142, 5.136, 21.186], [-0.91, 2.158, 21.857], [-4.0, 2.252, 22.43], [-5.167, 5.135, 23.032], [-2.096, 3.68, 23.954], [-2.234, 6.579, 23.985], [-5.567, 2.201, 25.129]]}, "structure_relaxed_in_r2scan": {"lattice_angstrom": [[0.0, 5.808, 0.0], [-6.077, 0.0, 0.0], [-0.749, 2.654, 42.769]], "species": ["Au", "Pb", "Au", "Au", "Pb", "Pb", "Au", "O", "O", "O", "O", "Ga", "Ga", "Ga", "Ga", "O", "O", "O", "O", "Ga", "Ga", "Ga", "Ga", "O", "O", "O", "O", "O", "O", "O", "O", "Ga", "Ga", "Ga", "Ga", "O", "O", "O", "O", "Ga", "Ga", "Ga", "Ga", "O", "O", "O", "O", "O", "O", "O", "O", "Ga", "Ga", "Ga", "Ga", "O", "O", "O", "O", "Ga", "Ga", "Ga", "Ga", "O", "O", "O", "O", "O", "O", "O", "O", "Ga", "Ga", "Ga", "Ga", "O", "O", "O", "O", "Ga", "Ga", "Ga", "Ga", "O", "O", "O", "O", "Pb", "Pb", "Au", "Pb", "Au", "Au", "Pb", "Au", "Au", "Pb", "Au", "Au", "Pb", "Au", "Au", "Pb", "Au", "Au", "Pb"], "cartesian_positions_angstrom": [[0.032, 2.699, -17.062], [-3.099, 2.331, -16.62], [-2.078, 5.183, -16.286], [-5.918, 0.62, -15.077], [-0.206, 3.648, -14.332], [-3.373, 0.334, -13.771], [-3.116, 3.215, -13.626], [-4.588, 1.668, -10.965], [-1.507, 1.677, -10.97], [-4.594, 4.22, -10.928], [-1.499, 4.221, -10.94], [-3.046, 2.951, -10.824], [-0.009, 2.939, -10.694], [-1.521, 0.052, -10.058], [-4.573, 0.048, -10.04], [-3.042, 0.062, -9.003], [-0.012, 0.067, -8.985], [-3.043, 2.918, -8.87], [-6.083, 2.914, -8.805], [-1.543, 2.946, -7.817], [-4.545, 2.946, -7.818], [-3.042, 5.763, -7.054], [-0.006, 5.755, -7.05], [-1.53, 4.556, -6.945], [-4.556, 4.557, -6.95], [-4.554, 1.346, -6.862], [-1.529, 1.346, -6.86], [-3.04, 0.165, -5.026], [-0.002, 0.164, -5.033], [-3.038, 2.77, -4.931], [0.0, 2.77, -4.931], [-1.519, 1.561, -4.864], [-4.557, 1.561, -4.864], [-3.038, 4.38, -4.054], [0.0, 4.38, -4.054], [-1.519, 4.423, -3.02], [-4.557, 4.423, -3.02], [-1.519, 1.426, -2.931], [-4.557, 1.426, -2.931], [0.0, 1.469, -1.897], [-3.038, 1.469, -1.897], [-1.519, 4.288, -1.087], [-4.557, 4.288, -1.087], [0.0, 3.079, -1.02], [-3.038, 3.079, -1.02], [0.0, 5.69, -0.913], [-3.038, 5.69, -0.913], [-1.519, 4.504, 0.913], [-4.557, 4.504, 0.913], [-1.519, 1.308, 1.02], [-4.557, 1.308, 1.02], [0.0, 0.099, 1.087], [-3.038, 0.099, 1.087], [-1.519, 2.918, 1.897], [-4.557, 2.918, 1.897], [0.0, 2.961, 2.931], [-3.038, 2.961, 2.931], [0.0, 5.772, 3.02], [-3.038, 5.772, 3.02], [-4.557, 0.006, 4.054], [-1.519, 0.006, 4.054], [0.0, 2.826, 4.864], [-3.038, 2.826, 4.864], [-4.557, 1.616, 4.931], [-1.519, 1.616, 4.931], [-4.556, 4.224, 5.039], [-1.518, 4.224, 5.038], [-3.034, 3.045, 6.867], [0.001, 3.045, 6.867], [-3.034, 5.634, 6.953], [0.002, 5.634, 6.955], [-4.554, 4.434, 7.056], [-1.516, 4.433, 7.057], [-3.031, 1.44, 7.801], [-6.075, 1.442, 7.803], [-1.516, 1.477, 8.829], [-4.552, 1.478, 8.817], [-4.552, 4.335, 9.009], [-1.513, 4.337, 9.015], [-3.035, 4.344, 10.067], [0.008, 4.362, 10.072], [-1.511, 1.459, 10.734], [-4.552, 1.463, 10.714], [-6.064, 0.2, 10.949], [-3.041, 0.188, 10.947], [-3.035, 2.711, 10.975], [0.014, 2.723, 10.966], [-2.63, 5.447, 13.96], [-0.656, 2.238, 14.088], [-4.078, 1.965, 15.1], [-5.516, 5.059, 15.534], [-2.158, 3.662, 16.299], [-2.004, 0.849, 16.649], [-5.511, 2.223, 17.614], [-3.742, 4.93, 18.194], [-0.721, 4.982, 18.451], [-2.524, 2.152, 19.324], [-5.121, 6.513, 20.18], [-5.257, 3.707, 20.33], [-2.066, 4.965, 21.309], [-0.775, 2.044, 22.004], [-3.967, 2.262, 22.258], [-5.164, 5.149, 23.079], [-2.179, 3.585, 24.009], [-2.446, 6.525, 23.883], [-5.619, 2.203, 25.067]]}}], "notes_on_the_results": {"notes": ["the search could add or remove atoms at the chemical potentials given, as if from a reservoir, and the interface energy includes what that gained; had the two crystals been their only source, with pure elements left over, the same cells would give 0.99 J/m², or less if those elements reacted in turn", "the valence edge is the highest level on the k-mesh, without spin–orbit coupling, so the gap and the hole barrier may be a little over this method's converged values"]}, "run_times": ["structure search with the learned potential PET-MAD (106 atoms): 555 s on 16 vCPUs (AMD EPYC).", "r²SCAN relaxation (106 atoms): 187 s on 16 vCPUs (Intel Xeon).", "r²SCAN single point (106 atoms): 815 s on 16 vCPUs (Intel Xeon)."]}